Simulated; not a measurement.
{"formula": "Mg5Pt2", "space_group": "Ibam", "property": "plasma frequency and Fermi velocity", "method": {"name": "r²SCAN", "program": "The DFT code and BoltzTraP2 26.3.1", "known_error": "In our tests on 28 metals, its plasma frequencies missed the measured ones by 13% in the median and were mostly too high, most of all in the magnets Fe and FeSn, at 1.7 and 2.6 times the measured."}, "notes": ["BoltzTraP2 interpolated the bands from 7223 irreducible k-points. The sums over the Fermi surface are at 300 K, without spin–orbit coupling. The plasma frequency is Drude's, unscreened. All electrons are taken to have one mean free path λ, which isn't calculated. Correlations that make electrons heavier are left out."], "caution": "The crystal's structure or ground state is in some doubt; see the notes after the results.", "structure": {"cell": {"a": 6.728, "b": 13.094, "c": 5.771}, "sites": [["Mg", "4a", 0, 0, 0.25], ["Mg", "8g", 0, 0.2336, 0.25], ["Mg", "8j", 0.1528, 0.4179, 0], ["Pt", "8j", 0.2377, 0.623, 0]], "relaxed_in": "r²SCAN", "starting_structure": "a calculated one from the Alexandria database"}, "values": {"plasma_frequency_eV": 5.9, "rms_fermi_velocity_1e5_m_per_s": 8.28, "resistivity_times_mean_free_path_1e-16_ohm_m2": 12.6, "lowest_plasma_frequency_eV": 5.36, "highest_plasma_frequency_eV": 6.58, "resistivity_times_mean_free_path_along_best_axis_1e-16_ohm_m2": 10.7, "resistivity_times_mean_free_path_along_worst_axis_1e-16_ohm_m2": 14.7}, "ground_state": {"method": "r²SCAN", "program": "dft", "energy_above_hull_meV_per_atom": 11, "magnetic_order": "none"}, "notes_on_the_results": {"notes": ["The plasma frequency is 6.58 eV along a, 5.71 along c and 5.36 along b, with a root mean square of 5.90. On their own k-mesh, these sums have 0.35 states per eV and atom at the Fermi level.", "The resistivity times λ is 10.7 × 10⁻¹⁶ Ω m² along a, 13.0 along c and 14.7 along b, with a harmonic mean of 12.6.", "The remaining notes are on the crystal's structure and ground state.", "Another structure of this formula, one built by analogy with a form of Mg₅Pd₂, in space group P6_3/mmc, lies 7 meV per atom below the crystal."]}, "run_times": {"this_property": ["r²SCAN single point with band energies, 18 runs (14 atoms, 200 k-points): from 10 s (bands at 65 k-points) to 62 s (bands at 1,203 k-points) on 16 vCPUs (AMD EPYC), summing to 9.3 min.", "BoltzTraP2, band interpolation and Boltzmann transport, 5 runs (14 atoms, 6 bands): from 6 s (65 irreducible k-points) to 43 s (2,592 irreducible k-points) on 4 vCPUs (AMD EPYC), summing to 81 s.", "BoltzTraP2, band interpolation and Boltzmann transport (14 atoms, 6 bands, 7,223 irreducible k-points): 2.9 min on 32 vCPUs (AMD EPYC).", "Together these used 4.1 vCPU-hours."]}}